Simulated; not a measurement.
{"formula": "Na3EuBr6", "space_group": "R3", "property": "magnetic ordering temperature, exchange couplings and magnons", "method": {"name": "r²SCAN+U (U = 5.4 eV on Eu) linear response, with a classical Monte Carlo", "program": "The DFT code and UppASD 6.0.2", "known_error": "Our tests had too few crystals with such spins to give its error."}, "notes": ["These values belong to the calculated collinear order, which may well not be the real one, and another order would have others.", "The spins are turned slightly, with all the electrons free to relax, and the energy is mapped on E = −Σ J e·e over pairs of unit vectors, so a positive J favours parallel spins.", "The response is on a k-mesh of 125 points, with 112 empty bands and a smearing of 0.05 eV.", "The Curie–Weiss temperature is much rougher than an ordering temperature, and can have the wrong sign where couplings compete.", "With the same couplings, quantum spins S would have mean-field and Curie–Weiss temperatures (S + 1)/S times as large as these classical ones.", "The model leaves out the spins' dipolar energy, which matters where they order at a few kelvin.", "With a U the couplings and magnons may still be too strong. Classical spins order too low, which can hide that in the temperature.", "The remaining notes are on the crystal's structure and ground state.", "r²SCAN puts Eu's filled 4f levels too high, which narrows the gap of a compound of divalent Eu or closes it, and its volume can be 5% too small. It also binds trivalent Eu too weakly, by about 0.6 eV for each Eu atom beyond its usual error, in our test against measurement.", "Beside the open 4f shell of trivalent Ce, Eu or Yb, the gap in r²SCAN+rVV10 usually opens at the 4f levels, and was 4 to 8 times too narrow in our tests on five oxides.", "r²SCAN+rVV10 can choose the wrong magnetic order, or give one to a crystal that really has none."], "caution": "Some of these results are doubtful; see the notes after them.", "values": {"curie_temperature_K": null}, "structure": {"cell": {"a": 7.282, "c": 19.964}, "sites": [["Na", "3a", 0, 0, 0], ["Na", "3a", 0, 0, 0.1934], ["Na", "3a", 0, 0, 0.494], ["Eu", "3a", 0, 0, 0.687], ["Br", "9b", 0.002, 0.6947, 0.5959], ["Br", "9b", 0.0275, 0.3449, 0.7627]], "relaxed_in": "r²SCAN+rVV10", "starting_structure": "a guess, made by putting other elements into another crystal's structure, and relaxing or resizing it with learned potentials"}, "ground_state": {"method": "r²SCAN+rVV10", "program": "dft", "energy_above_hull_meV_per_atom": 49, "magnetic_order": "ferromagnetic", "kind_of_order_is_decided_in_this_method": false}, "notes_on_the_results": {"notes": ["None of the figures below is given as a value, since its Eu has the moment of the trivalent ion, whose real orbital moment cancels its spin, so that the real crystal may lack the model's spins on Eu.", "In this calculation it is an insulator, with a gap of 0.69 eV. That is judged on a k-mesh, between whose points so narrow a gap may close. Its spins are Eu 5.99 μB, with what they induce around them.", "The chief couplings in meV, each with the first atom's number of such neighbours: Eu–Eu −0.05 (2 at 7.28 Å), +0.01 (4 at 7.28 Å).", "All of one atom's couplings add up to: Eu −0.06 meV. The model fades them out between 7 and 14 Å, and each sum is of the faded ones, though the chief couplings are given whole. Couplings that aren't listed change these sums markedly. Pairs that the crystal's symmetry relates have different couplings in this order, which no Heisenberg model on a rigid lattice would give. One cause may be that the order strains the cell, so that the pairs' lengths differ from those listed by up to 0.09 Å. The couplings are therefore averaged, and then add up to: Eu −0.06 meV.", "Cooled in UppASD, the model ends in a spiral or canted state, 0.05 meV per spin below this order. In that state the Eu–Eu pairs at 7.28 Å that are parallel in this order have a mean cosine of −0.49, and the Eu–Eu pairs at 7.87 Å that are parallel in this order have a mean cosine of +0.07. That is for the averaged couplings. With those that were calculated, a small turn lowers this order's energy markedly, so a canted state or another order may lie lower.", "In a classical Monte Carlo (UppASD) the cooled state orders at 0.07 K, against 0.16 K in mean field. That state isn't the collinear order that was calculated. Couplings from small turns may not hold so far from the calculated order, so they suggest only that turning some spins would lower it. In one direction the order has next to no stiffness, so the Monte Carlo's figure depends much on the shape of the sample that was simulated, and isn't given as a value. The Curie–Weiss temperature is −0.23 K for these classical spins.", "In our tests this response put near neighbours' couplings up to about 4 meV too far in favour of the order that it started from. With couplings as weak as these, that can decide whether the order is stable, and raise its temperature and its magnons' energies and speeds.", "The remaining notes are on the crystal's structure and ground state.", "Its Eu has a moment of about 6 μB, which marks it as trivalent, or nearly so. The real trivalent ion has no moment in its ground state, since its orbital moment, which is left out here, cancels its spin. r²SCAN+rVV10 also puts its one empty majority-spin 4f level at or just above the Fermi level, which closes any real gap or makes it far too narrow.", "The magnetic order is undecided, since the lowest states are too close to rank with confidence. The spins lie 7.2 Å or more apart and hardly couple, so they would be paramagnetic at all but the lowest temperatures.", "A distortion to a lower symmetry strains the crystal by up to 1.5% and shifts atoms by up to 0.05 Å, which is averaged out in the structure that is given."]}, "run_times": {"this_property": ["r²SCAN+U single point (10 atoms, 48 k-points, spin-polarised, light settings): 76 s on 4 vCPUs (Intel Xeon).", "r²SCAN+U single point with exchange couplings (10 atoms, 5×5×5 k-mesh, spin-polarised): 11 min on 32 vCPUs (Intel Xeon).", "UppASD, classical Heisenberg Monte Carlo temperature scan with the model's ground state (1 spin and 21 couplings per cell, supercells of some thousands of spins): 29 s on 16 vCPUs (Intel Xeon).", "Together these used 6.0 vCPU-hours."]}}